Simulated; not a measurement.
{"formula": "SrMg30CoO32", "space_group": "P4/mmm", "property": "Bader charges", "method": {"name": "r²SCAN+U (U = 2.3 eV on Co), with Bader's analysis of the density", "program": "our DFT code", "known_error": "In our tests on over 100 crystals, our DFT code's and VASP's mean charges of an element differed by 0.01 e in the median, and by about 0.3 e at most, in perchlorates, where our DFT code's match a calculation with all the electrons."}, "notes": ["Sites are numbered by element in the order of the structure's list, and are given only where an element's atoms differ by 0.05 e or more.", "A Bader charge is not an oxidation state: in a salt it's usually smaller, and in an alloy it also counts how the atoms share the space.", "Our own script averages the atoms' charges, and gives any maximum of the density on a bond between two like atoms of a non-metal or metalloid to those atoms.", "The remaining notes are on the crystal's structure and ground state.", "In our tests on oxides, the gap in r²SCAN with a U missed measured ones by 0.5 eV on average, and was about as often too wide as too narrow.", "r²SCAN+U can choose the wrong magnetic order, or give one to a crystal that really has none."], "caution": "The crystal's structure or ground state is in some doubt; see the notes after the results.", "values": {"mean_charges_e": {"Sr": 1.46, "Mg": 1.74, "Co": 1.32, "O": -1.72}, "charges_of_unlike_sites_e": {"O1": -1.6, "O2": -1.74, "O3": -1.74, "O4": -1.69, "O5": -1.69, "O6": -1.74, "O7": -1.74, "O8": -1.74}, "mean_basin_volumes_Å3": {"Sr": 13.1, "Mg": 4.5, "Co": 8.8, "O": 14.3}}, "structure": {"cell": {"a": 8.504, "c": 8.489}, "sites": [["Sr", "1a", 0, 0, 0], ["Mg", "1c", 0.5, 0.5, 0], ["Mg", "1d", 0.5, 0.5, 0.5], ["Mg", "2e", 0, 0.5, 0.5], ["Mg", "2f", 0, 0.5, 0], ["Mg", "4j", 0.2551, 0.2551, 0], ["Mg", "4k", 0.2501, 0.2501, 0.5], ["Mg", "8s", 0.2558, 0, 0.2552], ["Mg", "8t", 0.2506, 0.5, 0.2508], ["Co", "1b", 0, 0, 0.5], ["O", "2g", 0, 0, 0.2692], ["O", "2h", 0.5, 0.5, 0.2508], ["O", "4i", 0, 0.5, 0.2532], ["O", "4l", 0.2704, 0, 0], ["O", "4m", 0.2577, 0, 0.5], ["O", "4n", 0.2538, 0.5, 0], ["O", "4o", 0.2514, 0.5, 0.5], ["O", "8r", 0.2495, 0.2495, 0.2499]], "relaxed_in": "r²SCAN+U (U = 2.3 eV on Co)", "starting_structure": "a calculated one from the Materials Project"}, "ground_state": {"method": "r²SCAN+U", "program": "our DFT code", "energy_above_hull_meV_per_atom": 43, "magnetic_order": "ferromagnetic", "kind_of_order_is_decided_in_this_method": false}, "notes_on_the_results": {"notes": ["The remaining notes are on the crystal's structure and ground state.", "The magnetic order is undecided, since the lowest states are too close to rank with confidence. The spins lie 8.5 Å or more apart and hardly couple, so they would be paramagnetic at all but the lowest temperatures.", "The gap depends on the order: in r²SCAN+U and on the same k-points, another state, with opposed spins and no net moment, has a gap that is 0.23 eV wider."]}, "run_times": {"this_property": ["Our DFT code, r²SCAN+U single point with Bader charges (64 atoms, 54 k-points, spin-polarised): 2.5 min on 16 vCPUs (Intel Xeon)."]}}